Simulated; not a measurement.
{"formula": "Sr2NiRuIn4", "space_group": "Amm2", "property": "Mössbauer parameters", "of": {"nucleus": "99Ru"}, "method": {"name": "r²SCAN", "program": "dft", "known_error": "In our tests its isomer shifts missed 11 measured ones by 0.06 mm/s on average, of a range of 1.9."}, "notes": ["The parameters are for atoms at rest. Velocities are for the γ ray of 89.4 keV. The coupling is eQVzz, for the excited level's tabulated quadrupole moment Q of +231 mb (Stone, IAEA, INDC(NDS)-0833, 2021).", "The isomer shift is against Ru metal, from the density at the nucleus by a straight line that is fitted to the measured shifts of 11 sites. Four of those are complex ions, which we calculated in salts of our own choice. We haven't compared this nucleus's calculated couplings with measured ones.", "Spin–orbit coupling is left out, which can move the gradients at and beside In. In our tests it moved some heavy elements' by next to nothing, and Bi's in Bi₂Se₃ by over half."], "structure": {"cell": {"a": 7.832, "b": 4.376, "c": 11.196}, "sites": [["Sr", "2a", 0, 0, 0], ["Sr", "2b", 0.5, 0, 0.1091], ["Ni", "2a", 0, 0, 0.2732], ["Ru", "2b", 0.5, 0, 0.834], ["In", "4c", 0.1904, 0, 0.7152], ["In", "4c", 0.301, 0, 0.3929]], "relaxed_in": "r²SCAN", "starting_structure": "a calculated one from the Open Quantum Materials Database"}, "values": {"sites": {"Ru": {"isomer_shift_mm_per_s": -0.47, "quadrupole_coupling_mm_per_s": -0.32, "Vzz_1e21_V_per_m2": -4.16, "asymmetry": 0.64, "Vzz_axis": "along a"}}}, "ground_state": {"method": "r²SCAN", "program": "dft", "energy_above_hull_meV_per_atom": 129, "magnetic_order": "none"}, "notes_on_the_results": {"notes": ["By Löwdin's projections, Ru's d orbitals hold 7.66 electrons, and dxy + dx²−y² − (dxz + dyz)/2 − dz² is +0.10, with z along the axis of Vzz. These counts move charge from anions to cations, so they compare only between sites with like neighbours, and to about 0.03 electron. A positive imbalance makes Vzz more positive, but uneven p orbitals, which aren't counted, often outweigh it."]}, "run_times": {"this_property": ["r²SCAN single point with electric field gradients, 2 runs (8 atoms): 21 s (960 k-points) and 35 s (2,160 k-points) on 16 vCPUs (AMD EPYC).", "r²SCAN single point (8 atoms, 540 k-points): 65 s on 4 vCPUs (AMD EPYC).", "Together these used 19 vCPU-minutes."]}}